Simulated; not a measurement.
{"formula": "K2CoPt2S4", "space_group": "C2/m", "property": "magnetic ordering temperature, exchange couplings and magnons", "method": {"name": "r²SCAN fit to collinear orders' energies, with a classical Monte Carlo", "program": "The DFT code and UppASD 6.0.2", "known_error": "On insulators in our tests, it came within a quarter of the measured ordering temperature for 8 of 17, and was mostly too high."}, "notes": ["These values belong to the calculated collinear order, which may well not be the real one, and another order would have others.", "The couplings are from the energies of collinear orders, with the relaxed crystal held. 17 runs were made, in cells of up to 36 atoms. The k-meshes have 24 to 60 points.", "The model leaves out anisotropy, which can hold a collinear order against a small gain.", "The Curie–Weiss temperature is much rougher than an ordering temperature, and can have the wrong sign where couplings compete.", "A coupling's neighbours are the number of such pairs that an atom of its first site has, on average.", "With the same couplings, quantum spins S would have mean-field and Curie–Weiss temperatures (S + 1)/S times as large as these classical ones.", "The values leave out spin–orbit coupling.", "The remaining notes are on the crystal's structure and ground state.", "r²SCAN's large moments can open a gap in a chalcogenide or pnictide of Fe, Co or Ni that is really a metal, as FeSe is, though a real gap may also be over twice as wide.", "r²SCAN can choose the wrong magnetic order, or give one to a crystal that really has none."], "caution": "Some of these results are doubtful; see the notes after them.", "values": {"neel_temperature_K": null, "mean_field_temperature_K": null, "curie_weiss_temperature_K": -52, "model_keeps_the_order": false, "magnon_bandwidth_meV": null, "mean_spins_with_what_they_induce_μB": {"Co": 1.0}, "chief_couplings": [{"pair": "Co–Co", "distance_Å": 5.69, "neighbours": 2, "spins": "parallel", "J_meV": -6.19}, {"pair": "Co–Co", "distance_Å": 6.12, "neighbours": 2, "spins": "opposed", "J_meV": -0.46}, {"pair": "Co–Co", "distance_Å": 6.53, "neighbours": 2, "spins": "opposed", "J_meV": 0.02}, {"pair": "Co–Co", "distance_Å": 7.3, "neighbours": 4, "spins": "half opposed", "J_meV": 0.08}, {"pair": "Co–Co", "distance_Å": 8.18, "neighbours": 4, "spins": "half opposed", "J_meV": -0.12}]}, "structure": {"cell": {"a": 6.525, "b": 13.071, "c": 5.689, "beta": 120.36}, "sites": [["K", "4g", 0, 0.3433, 0], ["Co", "2a", 0, 0, 0], ["Pt", "2c", 0, 0, 0.5], ["Pt", "2d", 0, 0.5, 0.5], ["S", "8j", 0.1782, 0.1143, 0.3356]], "relaxed_in": "r²SCAN", "starting_structure": "a calculated one, made by putting other elements into a structure from the Materials Project or the Crystallography Open Database and relaxing it with the learned potential PET-OMat"}, "ground_state": {"method": "r²SCAN", "program": "dft", "energy_above_hull_meV_per_atom": 38, "magnetic_order": "antiferromagnetic", "kind_of_order_is_decided_in_this_method": false}, "notes_on_the_results": {"notes": ["They are fitted to E = −Σ J e·e over pairs of unit vectors, so a positive J favours parallel spins. There are 7 couplings, out to 8.2 Å, which take in those of longer bonds. The fit misses the energies by 0.01 meV per spin, where those energies span 14 meV per spin. One of the orders lies 13 meV per spin below the calculated order.", "All of one atom's couplings add up to: Co −11.5 meV. In such a sum each counts as positive where it favours this order. In the model, parallel spins lie 0.97 meV per spin above this order, with the structure held.", "Cooled in UppASD, the model ends in another collinear order, 13 meV per spin below this order. In that state the Co–Co pairs at 5.69 Å that are parallel in this order have a mean cosine of −1.00, and the Co–Co pairs at 8.18 Å that are parallel in this order have a mean cosine of −1.00.", "In a classical Monte Carlo (UppASD) the cooled state orders at 24 K, against 55 K in mean field. Since that state isn't the collinear order that was calculated, neither of its temperatures is given as a value.", "The remaining notes are on the crystal's structure and ground state.", "The crystal's relaxation began in space group Fmmm with 9 atoms in the primitive cell, and didn't keep that symmetry.", "The magnetic order is undecided, since the lowest states are too close to rank with confidence.", "The gap depends on the order: in r²SCAN and on the same k-points, another state, with a net moment of 1.0 μB per formula unit, has a gap that is 0.17 eV narrower."]}, "run_times": {"this_property": ["r²SCAN single point, 17 runs (spin-polarised): from 15 s (18 atoms, 60 k-points) to 2.7 min (36 atoms, 36 k-points) on 16 vCPUs, summing to 18 min.", "UppASD, classical Heisenberg Monte Carlo temperature scan with the model's ground state (2 spins and 14 couplings per cell, supercells of some thousands of spins): 28 s on 16 vCPUs (AMD EPYC).", "Together these used 5.0 vCPU-hours."]}}